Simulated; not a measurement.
{"title": "Electromigration barriers: the Al adatom on Al(111)", "crystal": {"formula": "Al", "structure": "fcc", "space group": "Fm-3m (225)", "r²SCAN conventional cell's edges in Å, and its angles": [3.995, 3.995, 3.995, 90.0, 90.0, 90.0]}, "face": "An ideal cut, bare and relaxed, with no search for a reconstruction. Of the 3 densest lattice planes that were compared, this has the lowest r²SCAN surface energy, as the mean of a cut's two sides.", "method": "Plane-wave PAW DFT, in a periodic slab of 80 atoms, 9.3 Å thick, with its lowest layers held, about 15 Å of vacuum and a dipole correction, at the perfect crystal's lattice at 0 K, with no spin–orbit coupling or zero-point energy. The learned potential PET-MAD proposed the starting structures, and gives none of the values. Structures and vibrations are r²SCAN's, without spin, with 0.25 eV of Gaussian smearing and k-points about 0.19 Å⁻¹ apart. Energies are single points on an interpolated mesh that is twice as fine, extrapolated from 0.15 eV of smearing to none, each with a search for lower electronic and magnetic states at 0.32 Å⁻¹. PBEsol and RPBE take those structures, scaled to their own volumes of the crystal. The smooth cutoff's middle is 360 eV in r²SCAN and 360 eV in the others. The vibrations of form 2 were run separately, in 1 minute on an H100, and aren't among its listed runs.", "lab_check": "This method missed its lab check. The main method differed from 11 measured barriers of a metal's own adatom, on faces of Al, Cu, Ir, Rh and W, by 22% on average (9 too high), and gave no value for 1 more. Our limit for passing is 20%. Vacancies, formation energies and compounds' faces are unchecked.", "our_tests": "In r²SCAN, on pure metals, larger slabs moved 47 defects' easiest barriers on average by 5% of their mean size (0.29 eV at most, and 8 by over 10%), their formation energies by 10% (0.22 eV, and 22), and 39 activation energies by 4% (0.28 eV, and 7). Denser k-points moved barriers and activation energies by under 1% on average, and δD's prefactor by up to twofold. Compounds' faces weren't tested so. A search can miss a lower form or route. ", "about": "As this defect travels it carries 1 Al atom with it. A migration barrier is the highest saddle of the lowest route found on which the defect advances without end, over the lowest form that has the same atoms, which needn't lie on that route. How much it carries depends on its number too, so the activation energy adds its formation energy, with atoms taken from or given to the bulk. δD is its number per area in equilibrium, with its vibrations' entropy, times its diffusion coefficient and an atom's volume, on a terrace with no steps or thermal expansion. Neither δD nor the activation energy is given where it forms for under 0.15 eV in this slab, since a face with so cheap a defect wouldn't stay as it was cut. Rates are from classical harmonic transition-state theory, with the forms in equilibrium with each other, and are poor for barriers under about 0.15 eV. All methods use r²SCAN's vibrations of all the free atoms, in which any mode under 0.7 THz counts as that, but for a saddle's unstable one. Diffusion is that of a walk on the listed hops. A hop with no prefactor of its own takes that of r²SCAN's limiting one, and a form with no vibrations of its own takes the entropy of r²SCAN's lowest. The walk's count of parallel paths can be threefold off. The temperatures stand for a working chip, an accelerated test and the hottest step in making its wiring, at zero pressure. The current's force isn't calculated here. Lengths are in Å, volumes in Å³, charges in e and moments in μB. Bader charges are rough, and are left out where the program found their basins unstable.", "search": {"about": "The potential tried the extra atom's hops, alone and in exchange with a neighbour. The defect could have at most two further misplaced atoms or empty sites, within about 5 Å, and no deeper than 1.6 Å. It sought no saddle over 7 eV. r²SCAN screened the likely hops by single points, and refined the lowest routes by climbing-image elastic bands.", "on the potential": {"forms": 3, "elastic bands": 109}, "in r²SCAN": {"single points": 6, "relaxations": 3, "elastic bands": 1}}, "formation energy of its lowest form, eV": {"r²SCAN": 0.97, "PBEsol": 0.98, "RPBE": 0.82, "spread": "0.16 eV, or 17% of their mean size"}, "supercell": [[-5.6496, 9.7854, 0.0], [-11.2992, 0.0, 0.0], [0.0, 0.0, 24.0]], "top layers of the clean face, in r²SCAN": {"Al": {}}, "forms, with energies over each method's lowest": [{"form": 1, "energy, eV": {"r²SCAN": 0.0, "PBEsol": 0.0, "RPBE": 0.0}, "in r²SCAN": {"parts": [{"part": "Al adatom", "height over the top": 2.03, "straight beneath": "Al, 4.4 down", "neighbours": {"Al": "3 at 2.69"}}], "structure": {"elements, in order": "Al81", "positions": [[-11.2992, 8.1545, 6.5], [-12.7116, 7.3391, 8.8064], [-9.8868, 5.7082, 6.5], [-11.2992, 4.8927, 8.8064], [-8.4744, 8.1545, 6.5], [-9.8868, 7.3391, 8.8064], [-8.4744, 3.2618, 6.5], [-9.8868, 2.4464, 8.8064], [-7.062, 5.7082, 6.5], [-8.4744, 4.8927, 8.8064], [-5.6496, 8.1545, 6.5], [-7.062, 7.3391, 8.8064], [-7.062, 0.8155, 6.5], [-8.4744, 0.0, 8.8064], [-5.6496, 3.2618, 6.5], [-7.062, 2.4464, 8.8064], [-4.2372, 5.7082, 6.5], [-5.6496, 4.8927, 8.8064], [-14.124, 8.1545, 6.5], [-4.2372, 7.3391, 8.8064], [-4.2372, 0.8155, 6.5], [-5.6496, 0.0, 8.8064], [-2.8248, 3.2618, 6.5], [-4.2372, 2.4464, 8.8064], [-12.7116, 5.7082, 6.5], [-2.8248, 4.8927, 8.8064], [-1.4124, 0.8155, 6.5], [-2.8248, 0.0, 8.8064], [-11.2992, 3.2618, 6.5], [-1.4124, 2.4464, 8.8064], [-9.8868, 0.8155, 6.5], [0.0, 0.0, 8.8064], [-9.8869, 8.9738, 11.109], [-11.2985, 8.1542, 13.4109], [-12.6978, 7.3235, 15.7585], [-8.4712, 6.5217, 11.109], [-9.8867, 5.709, 13.4109], [-11.3057, 4.9122, 15.7583], [-7.0604, 8.971, 11.1206], [-8.475, 8.1542, 13.4108], [-9.8865, 7.3391, 15.744], [-7.064, 4.0753, 11.1143], [-8.4711, 3.262, 13.44], [-9.8865, 2.5255, 15.7696], [-5.6489, 6.5263, 11.1144], [-7.0583, 5.7059, 13.4233], [-8.4677, 4.9122, 15.7584], [-15.5365, 8.9682, 11.1235], [-5.648, 8.1513, 13.44], [-7.0754, 7.3235, 15.7581], [-5.6524, 1.6302, 11.1144], [-7.0602, 0.8183, 13.44], [-8.4056, -0.0398, 15.7696], [-4.2372, 4.0773, 11.1156], [-5.6475, 3.263, 13.425], [-7.0428, 2.4572, 15.7771], [-14.1248, 6.5263, 11.1144], [-4.2372, 5.7055, 13.4251], [-5.6462, 4.8907, 15.7615], [-12.7134, 8.971, 11.1206], [-14.1257, 8.1512, 13.44], [-4.237, 7.3168, 15.7771], [-2.8222, 1.6302, 11.1144], [-4.2373, 0.8198, 13.4233], [-5.6293, -0.0042, 15.7585], [-12.7098, 4.0754, 11.1144], [-2.8271, 3.2632, 13.4251], [-4.237, 2.45, 15.7615], [-11.3026, 6.5218, 11.1091], [-12.7152, 5.7062, 13.4233], [-2.8278, 4.8907, 15.7613], [-11.3009, 1.6319, 11.1235], [-1.4146, 0.8185, 13.4401], [-2.8448, -0.004, 15.7582], [-9.8869, 4.0754, 11.1207], [-11.303, 3.2623, 13.4401], [-1.4313, 2.4573, 15.7773], [-8.4729, 1.6318, 11.1234], [-9.887, 0.8154, 13.4343], [-0.0682, -0.0397, 15.7698], [1.4131, 0.8155, 17.8397]]}}}, {"form": 2, "energy, eV": {"r²SCAN": 0.05, "PBEsol": 0.04, "RPBE": 0.04}, "in r²SCAN": {"parts": [{"part": "Al adatom", "height over the top": 2.08, "straight beneath": "Al, 6.8 down", "neighbours": {"Al": "3 at 2.70"}}], "its vibrations' entropy over form 1's, in k": 0.7, "its share of these defects at 300 °C": 0.43}}], "hops, with energies likewise": [{"hop": 1, "from form": 1, "to form": 1, "moves": ["Al goes 2.82 Å"], "saddle, eV": {"r²SCAN": 0.06, "PBEsol": 0.04, "RPBE": 0.04}, "r²SCAN Vineyard prefactor from form 1, THz": 1.9}], "directions": {"in any direction": {"the hops in one period of r²SCAN's route, each in some orientation and sense": [1], "limiting hop": {"r²SCAN": 1, "PBEsol": 1, "RPBE": 1}, "migration barrier, eV": {"r²SCAN": 0.06, "PBEsol": 0.04, "RPBE": 0.04, "spread": "0.01 eV"}, "activation energy, with its formation, eV": {"r²SCAN": 1.02, "PBEsol": 1.02, "RPBE": 0.87, "spread": "0.16 eV, or 16% of their mean size"}, "rates": {"r²SCAN unstable mode, i THz": 1.3, "r²SCAN Vineyard prefactor from form 1, in the fixed cell, THz": 1.9, "log10 of the passages over one such saddle each way, per second, over the number of defects in the lowest form": {"100 °C": {"r²SCAN": 11.5, "PBEsol": 11.7, "RPBE": 11.7, "spread": 0.2}, "300 °C": {"r²SCAN": 11.8, "PBEsol": 11.9, "RPBE": 11.9, "spread": 0.1}, "400 °C": {"r²SCAN": 11.9, "PBEsol": 12.0, "RPBE": 12.0, "spread": 0.1}}}, "log10 of the defect's own diffusion coefficient at 300 °C, in cm²/s": {"r²SCAN": -3.4, "PBEsol": -3.3, "RPBE": -3.3}, "log10 of δD, in cm³/s": {"100 °C": {"r²SCAN": -23.6, "PBEsol": -23.6, "RPBE": -21.5, "spread": 2.1}, "300 °C": {"r²SCAN": -18.8, "PBEsol": -18.8, "RPBE": -17.4, "spread": 1.4}, "400 °C": {"r²SCAN": -17.5, "PBEsol": -17.5, "RPBE": -16.3, "spread": 1.2}}, "limiting saddle, in r²SCAN": {"moving atoms": [{"element": "Al", "off the straight line": 0.63, "neighbours": {"Al": "2 at 2.66, 1 at 2.82"}}], "structure": {"elements, in order": "Al81", "positions": [[-11.2992, 8.1545, 6.5], [-12.7116, 7.3391, 8.8064], [-9.8868, 5.7082, 6.5], [-11.2992, 4.8927, 8.8064], [-8.4744, 8.1545, 6.5], [-9.8868, 7.3391, 8.8064], [-8.4744, 3.2618, 6.5], [-9.8868, 2.4464, 8.8064], [-7.062, 5.7082, 6.5], [-8.4744, 4.8927, 8.8064], [-5.6496, 8.1545, 6.5], [-7.062, 7.3391, 8.8064], [-7.062, 0.8155, 6.5], [-8.4744, 0.0, 8.8064], [-5.6496, 3.2618, 6.5], [-7.062, 2.4464, 8.8064], [-4.2372, 5.7082, 6.5], [-5.6496, 4.8927, 8.8064], [-14.124, 8.1545, 6.5], [-4.2372, 7.3391, 8.8064], [-4.2372, 0.8155, 6.5], [-5.6496, 0.0, 8.8064], [-2.8248, 3.2618, 6.5], [-4.2372, 2.4464, 8.8064], [-12.7116, 5.7082, 6.5], [-2.8248, 4.8927, 8.8064], [-1.4124, 0.8155, 6.5], [-2.8248, 0.0, 8.8064], [-11.2992, 3.2618, 6.5], [-1.4124, 2.4464, 8.8064], [-9.8868, 0.8155, 6.5], [0.0, 0.0, 8.8064], [-9.8859, 8.9727, 11.1063], [-11.2885, 8.1539, 13.4115], [-12.6891, 7.3088, 15.7516], [-8.4716, 6.523, 11.1063], [-9.8821, 5.7176, 13.4116], [-11.3143, 4.9278, 15.7514], [-7.0574, 8.9726, 11.109], [-8.4622, 8.1615, 13.414], [-9.867, 7.3507, 15.7495], [-7.0618, 4.0768, 11.1239], [-8.4688, 3.2719, 13.4467], [-9.9587, 2.5373, 15.736], [-5.6494, 6.5261, 11.1199], [-7.0574, 5.7154, 13.422], [-8.4715, 4.9266, 15.7629], [-15.5366, 8.9689, 11.1238], [-5.6434, 8.1625, 13.4347], [-7.0448, 7.3597, 15.7649], [-5.6499, 1.6314, 11.1238], [-7.0502, 0.8154, 13.4465], [-8.4318, -0.1072, 15.7351], [-4.246, 4.0722, 11.1187], [-5.6606, 3.2554, 13.4526], [-7.0799, 2.4361, 15.854], [-14.1269, 6.523, 11.1095], [-4.2384, 5.7016, 13.425], [-5.6624, 4.8863, 15.7684], [-12.7113, 8.9702, 11.1222], [-14.1207, 8.1425, 13.4222], [-4.2422, 7.2998, 15.7549], [-2.8226, 1.6299, 11.12], [-4.2285, 0.8158, 13.4221], [-5.6188, -0.0142, 15.7629], [-12.7137, 4.0751, 11.1095], [-2.8312, 3.2641, 13.4251], [-4.2493, 2.4387, 15.7685], [-11.3005, 6.5229, 11.1125], [-12.7129, 5.7075, 13.4192], [-2.8377, 4.8856, 15.7592], [-11.3003, 1.6314, 11.1238], [-1.4023, 0.8166, 13.4348], [-2.7985, 0.0049, 15.765], [-9.8866, 4.0775, 11.1222], [-11.3081, 3.2705, 13.4224], [-1.4491, 2.4621, 15.7548], [-8.473, 1.6318, 11.118], [-9.8904, 0.8136, 13.4382], [0.0471, 0.0276, 15.8354], [2.5078, 1.4468, 17.8599]]}}}}, "repeated in a wider and thicker slab of 150 sites, with no vibrations": {"formation energy, eV": {"r²SCAN": 0.91, "PBEsol": 0.92, "RPBE": 0.77}, "migration barrier, eV": {"in any direction": {"r²SCAN": 0.04, "PBEsol": 0.03, "RPBE": 0.04}}}, "for reference, copper's adatom on (111), calculated alike": {"migration barrier, eV": {"r²SCAN": 0.05, "PBEsol": 0.05, "RPBE": 0.05}, "activation energy, with its formation, eV": {"r²SCAN": 0.94, "PBEsol": 0.99, "RPBE": 0.75}}, "run_times": ["r²SCAN relaxation of the crystal, and its stresses in each functional, in the DFT code (1 atoms): 11 s on 16 vCPUs (AMD EPYC).", "r²SCAN relaxation of the clean face in the DFT code, 2 runs (5 to 6 atoms): 4 to 5 s each on 16 vCPUs (AMD EPYC).", "r²SCAN relaxation, 8 runs (80 to 151 atoms): 7 to 13 s each on one H200.", "r²SCAN single point, with a search for lower electronic states, in the DFT code, 8 runs (80 to 151 atoms): 11 to 20 s each on one H200.", "PBEsol single point, with a search for lower electronic states, in the DFT code, 8 runs (80 to 151 atoms): 9 to 17 s each on one H200.", "RPBE single point, with a search for lower electronic states, in the DFT code, 8 runs (80 to 151 atoms): 9 to 22 s each on one H200.", "r²SCAN vibrations in the DFT code, 3 runs (80 to 81 atoms): 11 to 86 s each on one H200.", "search for forms and paths on a learned potential, 2 runs (81 to 151 atoms): 448 to 1,689 s each on 16 vCPUs (Intel Xeon).", "r²SCAN single points on proposed structures in the DFT code, 2 runs (81 to 151 atoms): 12 to 15 s each on one H200.", "r²SCAN climbing-image elastic band in the DFT code, 2 runs (81 to 151 atoms): 14 to 17 s each on one H200."]}